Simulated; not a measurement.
{"series": "Knocking atoms off bare Al(111), then modified (added Cl: 4 in the cell, or 4.8 per nm²), along the normal", "what_changes": "the kicked atoms", "about": "These values are gathered from the members' own records, and the series may have further members that aren't given here. A pair of members is compared in the methods that have both. The methods disagree on it if two put it in opposite orders, each by more than any stated margin, and it's otherwise too close to tell if one is within that margin. Signs are counted likewise. A percentage is null where the mean size is within the margin. Agreement between methods doesn't show that they're right.", "quantities": [{"quantity": "the least kick that takes it off, in eV", "methods_and_checks": ["Molecular dynamics in r²SCAN in VASP, on few k-points, with each threshold found to within 3%. Where surfaces are compared, each has one site, chosen for its few bonds to the host, and beside a foreign atom if any is. It needn't be the easiest site. A group's atoms all get the same velocity, and the threshold for a recoil of just one of them could be quite different. A sample was searched again in other functionals. Three thresholds in r²SCAN were checked against electron-beam damage. A threshold's largest part is the energy to free an atom, which was checked by 24 elements' cohesive energies, without zero-point or spin–orbit terms. In r²SCAN those are a mean of 0.36 eV (6%) off, and the differences between elements 0.51 eV (25%), of which 94% have the right sign. The three thresholds meet the marks that were set beforehand, but those differences miss theirs, of 20%, so a comparison between elemental solids is rough."], "members": [{"member": "AlCl from atom 56, with 10 bonds to Al", "note": "Al₂Cl₄ leaves. A weaker kick tears the group apart, so this doesn't show how strongly its leading atom is held. Its own record lists doubts.", "r²SCAN": 4.93}, {"member": "AlCl from atom 60, with 3 bonds to Cl", "note": "AlCl₃ leaves. A weaker kick tears the group apart, so this doesn't show how strongly its leading atom is held. Its own record lists doubts.", "r²SCAN": 6.57}, {"member": "Cl from atom 61, with 1 bond to Al", "r²SCAN": 6.35, "PBEsol": 6.28, "RPBE": 4.92}]}, {"quantity": "the frozen removal energy, in eV", "methods_and_checks": ["In VASP, on few k-points. The energy to take the kicked atoms far away with every atom frozen, theirs and the slab's, as single points on the r²SCAN structure. The slab and the free atoms are each neutral, and each the lowest that a few starting spins led to. The other methods start from r²SCAN's electronic states, and only rVV10 has long-range dispersion. Nothing relaxes, so it's more than a desorption energy. It can't be measured."], "members": [{"member": "AlCl from atom 56, with 10 bonds to Al", "note": "Its own record lists doubts.", "r²SCAN": 5.09, "r²SCAN+rVV10": 5.35, "PBEsol": 5.12, "RPBE": 4.08}, {"member": "AlCl from atom 60, with 3 bonds to Cl", "note": "Its own record lists doubts.", "r²SCAN": 5.77, "r²SCAN+rVV10": 5.91, "PBEsol": 5.52, "RPBE": 4.72}, {"member": "Cl from atom 61, with 1 bond to Al", "r²SCAN": 5.06, "r²SCAN+rVV10": 5.11, "PBEsol": 5.18, "RPBE": 4.76}], "agreement": {"margin": 0.1, "all methods": {"on_each_member's_sign": {"agree": 3, "disagree": 0}, "on_each_pair's_order": {"agree": 1, "disagree": 1, "too_close_to_tell": 1}}, "r²SCAN+rVV10 against r²SCAN": {"on_each_member's_sign": {"agree": 3, "disagree": 0}, "on_each_pair's_order": {"agree": 2, "disagree": 0, "too_close_to_tell": 1}, "mean_difference": 0.15, "mean_absolute_difference_as_percent_of_the_mean_size": 2.8, "mean_absolute_difference_in_changes_between_members_as_percent_of_their_mean_size": 29.6}, "PBEsol against r²SCAN": {"on_each_member's_sign": {"agree": 3, "disagree": 0}, "on_each_pair's_order": {"agree": 2, "disagree": 0, "too_close_to_tell": 1}, "mean_difference": -0.0333, "mean_absolute_difference_as_percent_of_the_mean_size": 2.5, "mean_absolute_difference_in_changes_between_members_as_percent_of_their_mean_size": 52.1}, "RPBE against r²SCAN": {"on_each_member's_sign": {"agree": 3, "disagree": 0}, "on_each_pair's_order": {"agree": 1, "disagree": 0, "too_close_to_tell": 2}, "mean_difference": -0.787, "mean_absolute_difference_as_percent_of_the_mean_size": 14.8, "mean_absolute_difference_in_changes_between_members_as_percent_of_their_mean_size": 105.6}}}]}